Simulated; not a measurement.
{"formula": "TaNb14Pd", "space_group": "Cmmm", "property": "plasma frequency and Fermi velocity", "method": {"name": "r²SCAN", "program": "The DFT code and BoltzTraP2 26.3.1", "known_error": "In our tests on 28 metals, its plasma frequencies missed the measured ones by 13% in the median and were mostly too high, most of all in the magnets Fe and FeSn, at 1.7 and 2.6 times the measured."}, "notes": ["BoltzTraP2 interpolated the bands from 13515 irreducible k-points. The sums over the Fermi surface are at 300 K, without spin–orbit coupling. The plasma frequency is Drude's, unscreened. All electrons are taken to have one mean free path λ, which isn't calculated. Correlations that make electrons heavier are left out."], "structure": {"cell": {"a": 6.578, "b": 9.46, "c": 9.133}, "sites": [["Ta", "2a", 0, 0, 0], ["Nb", "2c", 0.5, 0, 0.5], ["Nb", "2d", 0, 0, 0.5], ["Nb", "4e", 0.25, 0.25, 0], ["Nb", "4f", 0.25, 0.25, 0.5], ["Nb", "8n", 0, 0.2498, 0.2465], ["Nb", "8o", 0.2465, 0, 0.2506], ["Pd", "2b", 0.5, 0, 0]], "relaxed_in": "r²SCAN", "starting_structure": "a calculated one from the Alexandria database"}, "values": {"plasma_frequency_eV": 5.49, "rms_fermi_velocity_1e5_m_per_s": 4.45, "resistivity_times_mean_free_path_1e-16_ohm_m2": 7.76, "lowest_plasma_frequency_eV": 4.85, "highest_plasma_frequency_eV": 6.49, "resistivity_times_mean_free_path_along_best_axis_1e-16_ohm_m2": 5.66, "resistivity_times_mean_free_path_along_worst_axis_1e-16_ohm_m2": 9.85}, "ground_state": {"method": "r²SCAN", "program": "dft", "energy_above_hull_meV_per_atom": 21, "magnetic_order": "none"}, "notes_on_the_results": {"notes": ["The plasma frequency is 6.49 eV along a, 4.99 along b and 4.85 along c, with a root mean square of 5.49. On their own k-mesh, these sums have 1.04 states per eV and atom at the Fermi level.", "The resistivity times λ is 5.66 × 10⁻¹⁶ Ω m² along a, 9.22 along b and 9.85 along c, with a harmonic mean of 7.76."]}, "run_times": {"this_property": ["r²SCAN single point with band energies, 38 runs (16 atoms, 180 k-points): from 13 s (bands at 55 k-points) to 81 s (bands at 780 k-points) on 16 vCPUs, summing to 33 min.", "BoltzTraP2, band interpolation and Boltzmann transport, 5 runs (16 atoms, 17 bands): from 4 s (55 irreducible k-points) to 34 s (2,316 irreducible k-points) on 4 vCPUs (AMD EPYC), summing to 57 s.", "BoltzTraP2, band interpolation and Boltzmann transport, 2 runs (16 atoms, 17 bands): 3.5 min (6,240 irreducible k-points) and 12 min (13,515 irreducible k-points) on 32 vCPUs.", "Together these used 17 vCPU-hours."]}}